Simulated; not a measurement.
{"formula": "Sc6Au5Sn", "space_group": "Immm", "property": "Mössbauer parameters", "of": {"nucleus": "197Au"}, "method": {"name": "r²SCAN", "program": "dft", "known_error": "Those of linear gold(I) were 11 to 38% too small, and those of square-planar gold(III) up to 1.9 mm/s off, most of all where the measured one is near zero."}, "notes": ["Spin–orbit coupling is left out, which can move the gradients at and beside Au and Sn. In our tests it moved some heavy elements' by next to nothing, and Bi's in Bi₂Se₃ by over half.", "Where the asymmetry is near 1, the signs and Vzz's axis say little.", "The line was fitted to shifts from −1.47 to +2.45 mm/s, so one outside that range may be further off."], "caution": "Some of these results are doubtful; see the notes after them.", "structure": {"cell": {"a": 4.811, "b": 6.874, "c": 14.452}, "sites": [["Sc", "4g", 0, 0.2382, 0], ["Sc", "8l", 0, 0.2562, 0.3288], ["Au", "2b", 0, 0.5, 0.5], ["Au", "4i", 0, 0, 0.1655], ["Au", "4j", 0.5, 0, 0.3391], ["Sn", "2c", 0.5, 0.5, 0]], "relaxed_in": "r²SCAN", "starting_structure": "a calculated one from the Alexandria database"}, "values": {"sites": {"Au1": {"isomer_shift_mm_per_s": null, "quadrupole_splitting_mm_per_s": 0.91, "Vzz_1e21_V_per_m2": 8.5, "asymmetry": 0.22, "Vzz_axis": "along b"}, "Au2": {"isomer_shift_mm_per_s": null, "quadrupole_splitting_mm_per_s": 0.12, "Vzz_1e21_V_per_m2": 1.06, "asymmetry": 0.83, "Vzz_axis": "along c"}, "Au3": {"isomer_shift_mm_per_s": null, "quadrupole_splitting_mm_per_s": -0.37, "Vzz_1e21_V_per_m2": -3.43, "asymmetry": 0.43, "Vzz_axis": "along b"}}}, "ground_state": {"method": "r²SCAN", "program": "dft", "energy_above_hull_meV_per_atom": 33, "magnetic_order": "none"}, "notes_on_the_results": {"notes": ["The parameters are for atoms at rest. Velocities are for the γ ray of 77.3 keV. The splitting has the sign of eQVzz, for the ground level's tabulated quadrupole moment Q of +547 mb (Stone, IAEA, INDC(NDS)-0833, 2021). A site's number counts its element's sites in the structure's order.", "At Au1 the isomer shift comes out as +5.27 mm/s.", "At Au1, a coarser mesh of k-points changes the quadrupole splitting by 0.08 mm/s.", "At Au2 the isomer shift comes out as +5.69 mm/s.", "At Au2, a coarser mesh of k-points changes the quadrupole splitting by 0.03 mm/s.", "At Au3 the isomer shift comes out as +5.17 mm/s.", "By Löwdin's projections in the DFT code, Au1's d orbitals hold 9.61 electrons, and dxy + dx²−y² − (dxz + dyz)/2 − dz² is −0.02, with z along the axis of Vzz; Au2's d orbitals hold 9.59 electrons, and dxy + dx²−y² − (dxz + dyz)/2 − dz² is 0.00, with z along the axis of Vzz; Au3's d orbitals hold 9.61 electrons, and dxy + dx²−y² − (dxz + dyz)/2 − dz² is +0.01, with z along the axis of Vzz. These counts move charge from anions to cations, so they compare only between sites with like neighbours, and to about 0.03 electron. A positive imbalance makes Vzz more positive, but uneven p orbitals, which aren't counted, often outweigh it.", "The isomer shift is against a source in Pt, from the density at the nucleus by a straight line that is fitted to the measured shifts of 12 sites. It misses those by nearly a fifth of their range, so the shift isn't given as a value."]}, "run_times": {"this_property": ["r²SCAN single point with electric field gradients (12 atoms, 960 k-points): 2.3 min on 4 vCPUs (Intel Xeon).", "r²SCAN single point with electric field gradients on a coarser k-mesh as a check (12 atoms, 432 k-points): 44 s on 4 vCPUs (Intel Xeon).", "r²SCAN single point (12 atoms, 432 k-points): 16 s on 16 vCPUs (AMD EPYC).", "Together these used 16 vCPU-minutes."]}}